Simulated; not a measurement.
{"formula": "YbS", "space_group": "Fm-3m", "property": "the band gap in LAK, TASK, mTASK or HLE17, semilocal stand-ins for a hybrid", "method": {"name": "a meta-GGA made for gaps, starting from the crystal as relaxed in r²SCAN", "program": "VASP 6.6.1", "settings": {"functional": "mTASK"}, "run_in": "mTASK", "in_general": "Each meta-GGA is self-consistent on the ground state's structure and magnetic order, without spin–orbit coupling. In our tests against measured gaps, mean errors for s–p semiconductors and wide-gap insulators were: TASK +0.1 and −0.5 eV, mTASK +0.4 and +0.5, LAK −0.2 and −2.4, HLE17 −0.3 and −1.7, and r²SCAN −0.6 and −2.5. All were low for oxides with empty d shells, and TASK averaged −0.7 in oxides and fluorides. VASP gives the levels, and our own scripts find the band edges. Any check in GPAW calls Libxc through a wrapper of our own for LAK and HLE17, and makes some of its PAW files afresh.", "caveats": ["In an insulator, potentials of this kind put the f levels of Yb too near the Fermi level. So a real gap that involves them usually comes out too small, and is often missing where the shell holds electrons."]}, "notes": ["In an insulator, potentials of this kind put the f levels of Yb too near the Fermi level. So a real gap that involves them usually comes out too small, and is often missing where the shell holds electrons."], "values": {"band_gap_in_mTASK_in_eV": 0, "excess_of_the_least_direct_gap_over_the_band_gap_in_mTASK_in_eV": null}, "structure": {"cell": {"a": 5.558}, "sites": [["Yb", "4a", 0, 0, 0], ["S", "4b", 0.5, 0.5, 0.5]], "relaxed_in": "r²SCAN", "starting_structure": "a measured one from the Crystallography Open Database"}, "notes_on_the_results": {"notes": ["Band gap in mTASK, by VASP, on the structure that r²SCAN gave: none, as the valence and conduction bands overlap, by at least 0.11 eV.", "Band gap in r²SCAN itself, by our DFT code in the ground state: none, as the valence and conduction bands overlap, by at least 0.14 eV."]}, "run_times": {"this_calculation": ["VASP, mTASK ground state and band-edge search (2 atoms, 8×8×8 k-mesh): 67 s on 16 vCPUs (AMD EPYC)."]}}